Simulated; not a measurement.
{"formula": "RhAsSe", "space_group": "P2_13", "property": "dielectric response", "method": {"name": "r²SCAN perturbation theory, at 0 K", "program": "dft"}, "notes": ["In our tests on crystals that have gaps under 1.5 eV and no Pb or Bi, the electronic permittivity was up to 40% off.", "The indices and the reflectance, at normal incidence, hold well below the gap and above the vibrations, and the polarisability is by Clausius and Mossotti's relation.", "Tensors have x along a and y in the plane of a and b, and a Born tensor is that of the atom at its site's listed position, with a row for each direction of the field.", "The listed frequencies are harmonic, at Γ and transverse, with each degenerate set given once. Stability away from Γ wasn't calculated.", "The static permittivity is for a cell that keeps its shape, so it leaves out any part from a piezoelectric strain."], "caution": "Some of these results are doubtful; see the notes after them.", "values": {"static_permittivity": 22.5, "electronic_permittivity": 18.7, "ionic_permittivity": 3.76, "refractive_index": 4.33, "principal_refractive_indices": [4.33, 4.33, 4.33], "birefringence": 0.0, "reflectance_below_the_gap": 0.39, "electronic_polarisability_Å3_per_formula_unit": 10.9, "static_permittivity_tensor": [[22.5, 0, 0], [0, 22.5, 0], [0, 0, 22.5]], "electronic_permittivity_tensor": [[18.7, 0, 0], [0, 18.7, 0], [0, 0, 18.7]], "born_charges_e": [{"site": "Rh", "mean": -3.23, "tensor": [[-3.23, -0.89, -0.63], [-0.63, -3.23, -0.89], [-0.89, -0.63, -3.23]]}, {"site": "As", "mean": 2.91, "tensor": [[2.91, 0.28, 0.35], [0.35, 2.91, 0.28], [0.28, 0.35, 2.91]]}, {"site": "Se", "mean": 0.32, "tensor": [[0.32, 0.57, 0], [0, 0.32, 0.57], [0.57, 0, 0.32]]}], "infrared_active_frequencies_cm-1": [129, 195, 205, 208, 231, 246, 267, 274], "permittivity_that_each_adds": [0.47, 0.87, 0.01, 0.08, 0.03, 0.0, 0.59, 1.71], "other_optical_frequencies_cm-1": [129, 144, 201, 208, 246, 251], "highest_polar_longitudinal_frequency_cm-1": 290}, "structure": {"cell": {"a": 5.969}, "sites": [["Rh", "4a", 0.005, 0.005, 0.005], ["As", "4a", 0.6182, 0.6182, 0.6182], ["Se", "4a", 0.3828, 0.3828, 0.3828]], "relaxed_in": "r²SCAN", "starting_structure": "a calculated one from the Materials Project"}, "ground_state": {"method": "r²SCAN", "program": "dft", "energy_above_hull_meV_per_atom": 10, "magnetic_order": "none"}, "notes_on_the_results": {"notes": ["The k-mesh may be coarse for the vibrations. It wasn't refined further, since a small error in their forces would change the static permittivity by under 4%.", "Of the 3.76 that the ions add to the mean permittivity, 1.71 comes from the vibration at 274 cm⁻¹ (kinetic energy 51% Rh, 37% As and 12% Se), 0.87 from that at 195 cm⁻¹ (42% Se, 35% Rh and 23% As) and 0.59 from that at 267 cm⁻¹ (54% As and 42% Se). The lowest vibration that adds 0.1 or more is at 129 cm⁻¹ (38% Rh, 33% Se and 29% As), and adds 0.47. The polar vibrations' mean frequency, weighted by what each adds and taken over inverse squares, is 211 cm⁻¹.", "The lowest optical vibration's kinetic energy is 35% Se, 34% As and 31% Rh, and the highest one's 51% Rh, 37% As and 12% Se.", "The remaining notes are on the crystal's structure and ground state.", "The crystal lies 10 meV per atom above another structure of this formula, one from Alexandria in space group Pca2_1.", "At its size, the gap in r²SCAN is typically 20 to 40% too narrow, by our tests, and can be under half the real one."], "on_the_method": {"known_error": "In our tests against measurements, in r²SCAN, electronic permittivities over 5, in transition metals' compounds, were typically 16% too high (12 crystals), and static ones from 20 to 40 were 16% off (20, mostly measured at room temperature)."}}, "run_times": {"this_property": ["r²SCAN DFPT Γ-point phonons, permittivity and Born charges with their ground state (12 atoms, 5×5×5 k-mesh, further k-points of its own for the field's response): 63 s on 16 vCPUs (AMD EPYC)."]}}